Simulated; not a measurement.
{"formula": "Zr4NbFe5", "space_group": "P4/mmm", "property": "plasma frequency and Fermi velocity", "method": {"name": "r²SCAN", "program": "The DFT code and BoltzTraP2 26.3.1", "known_error": "In our tests on 28 metals, its plasma frequencies missed the measured ones by 13% in the median and were mostly too high, most of all in the magnets Fe and FeSn, at 1.7 and 2.6 times the measured."}, "notes": ["BoltzTraP2 interpolated the bands from 5580 irreducible k-points. The sums over the Fermi surface are at 300 K, without spin–orbit coupling, averaged over magnetic domains. The plasma frequency is Drude's, unscreened. All electrons are taken to have one mean free path λ, which isn't calculated. Correlations that make electrons heavier are left out.", "These are the figures of the magnetic order that is given, and can change much with that order.", "The remaining notes are on the crystal's structure and ground state.", "r²SCAN puts the magnetic metals Cr, Fe and Co too low in energy beside many of their compounds, so one that has been made can seem unstable, most of all where that element is among its competing phases.", "r²SCAN can give a metal moments that are too large, or that the real one lacks, and can choose the wrong order."], "caution": "The crystal's structure or ground state is in some doubt; see the notes after the results.", "values": {"plasma_frequency_eV": 3.16, "rms_fermi_velocity_1e5_m_per_s": 3.44, "resistivity_times_mean_free_path_1e-16_ohm_m2": 18.2, "lowest_plasma_frequency_eV": 2.65, "highest_plasma_frequency_eV": 3.39, "resistivity_times_mean_free_path_along_best_axis_1e-16_ohm_m2": 16.0, "resistivity_times_mean_free_path_along_worst_axis_1e-16_ohm_m2": 25.0}, "structure": {"cell": {"a": 3.147, "c": 15.964}, "sites": [["Zr", "2g", 0, 0, 0.1982], ["Zr", "2g", 0, 0, 0.3993], ["Nb", "1a", 0, 0, 0], ["Fe", "1d", 0.5, 0.5, 0.5], ["Fe", "2h", 0.5, 0.5, 0.0916], ["Fe", "2h", 0.5, 0.5, 0.2975]], "relaxed_in": "r²SCAN", "starting_structure": "a guess, made by putting other elements into a known structure and scaling its cell"}, "ground_state": {"method": "r²SCAN", "program": "dft", "energy_above_hull_meV_per_atom": 138, "magnetic_order": "antiferromagnetic"}, "notes_on_the_results": {"notes": ["The plasma frequency is 3.39 eV in the ab plane and 2.65 along c, with a root mean square of 3.16. On their own k-mesh, these sums have 0.51 states per eV and atom at the Fermi level.", "The resistivity times λ is 16.0 × 10⁻¹⁶ Ω m² in the ab plane and 25.0 along c, with a harmonic mean of 18.2.", "The remaining notes are on the crystal's structure and ground state.", "In its magnetic order, a distortion strains the crystal by up to 1.0%, which is averaged out in the structure that is given."]}, "run_times": {"this_property": ["r²SCAN single point with band energies, 42 runs (20 atoms, 256 k-points, spin-polarised): from 63 s to 2.0 min (both of those: bands at 160 k-points) on 16 vCPUs, summing to 66 min.", "BoltzTraP2, band interpolation and Boltzmann transport, 5 runs (20 atoms, 34 bands): from 4 s (63 irreducible k-points) to 34 s (2,035 irreducible k-points) on 4 vCPUs (AMD EPYC), summing to 60 s.", "BoltzTraP2, band interpolation and Boltzmann transport (20 atoms, 34 bands, 5,580 irreducible k-points): 2.0 min on 32 vCPUs (AMD EPYC).", "Together these used 19 vCPU-hours."]}}